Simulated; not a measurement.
{"material": "amorphous Si₆₈H₃₂ at 1.842 g/cm³", "nominal_atomic_percent": {"H": 32.0, "Si": 68.0}, "how_its_cells_were_made": "Learned potentials (NEPs) cooled 6 melts of about 131 atoms (starting temperature 2200 to 2400 K) at 4.8 to 21 K/ps, at the stated density. Of several coolings of each, the amorphous one of lowest energy was annealed by the learned potential PET-MAD. The amorphous ones were 6 from NEP89. VASP, in r²SCAN+rVV10 without spin, then relaxed each glass's atoms at 0 K. Springs hindered gas molecules from forming while it was hot. The density is an input. So fast a quench leaves far more dangling bonds than a real film has, and the composition may really crystallise or unmix.", "caution": "Some of these results are doubtful; see the notes after them.", "cells": 6, "density": {"method": "It's an input.", "g_per_cm3": 1.84}, "pressure": {"method": "The static pressure at that density, in r²SCAN+rVV10 by our DFT code.", "known_error": "It was within 1.5 GPa of VASP's in 19 films. It depends on the quench, and isn't a prediction of a deposited film's stress.", "gpa": 0.4}, "thermal_conductivity": {"method": "Calculated by the harmonic theory of Allen and Feldman, in r²SCAN+rVV10 without spin, by our plane-wave PAW DFT code. That relaxed each cell's atoms again at its volume, to 0.003 eV/Å, and found its force constants by perturbation theory, at 500 eV and the k-point (¼, ¼, ¼). They were interpolated to 4×4×4 wavevectors, with the long-ranged forces of the Born charges. Those forces are left out in cells 1, 2, 4, 5 and 6, and the levels there are smeared by 0.05 eV. A mode's diffusivity sums its couplings to the others by the heat flux, and we gave that sum's delta function a Gaussian's standard deviation of 1.1 meV, which is four spacings of the lower half of the modes. The modes have Bose–Einstein statistics, and the structure is frozen at every temperature. Anharmonicity, the long free paths of sound waves, any electrons' heat and a film's interfaces are left out.", "known_error": "It failed its check, and can read far too low. For 17 films of silicon nitride, silicon and carbon at room temperature, it gave a median 0.7 of the measured value, and 0.4 to 1.0 for eight in ten. It told them apart no better than one constant does. Hydrogenated silicon came out at a third of the measured value, and a bulk diamond-like carbon at under a tenth. Three carbon films read 0.8 to 1.5 at room temperature, and 0.4 to 0.9 at 100 K.", "numerical_tests": "In tests on ten networks' cells, more k-points moved the value at 300 K by 1% or less, and the Born charges' forces by up to 3%. Twice the atoms raised silicon's by 11%. VASP's force constants, with our own sum, agreed within about 1% in one cell.", "cautions": ["Some of these results are doubtful; see the notes after them."], "at_300_k_w_per_m_k": 0.472, "its_standard_error_over_the_cells": 0.008, "by_cell_at_300_k_w_per_m_k": {"1": 0.462, "2": 0.493, "3": 0.492, "4": 0.483, "5": 0.443, "6": 0.463}, "thermal_diffusivity_at_300_k_mm2_per_s": 0.3, "by_temperature_w_per_m_k": {"100 K": 0.295, "150 K": 0.375, "200 K": 0.423, "250 K": 0.453, "300 K": 0.472, "400 K": 0.495, "500 K": 0.506, "600 K": 0.513}, "notes_on_the_results": {"cautions": ["In cells 1, 2 and 3, halving or doubling the Gaussian changes the value at 100 K by 11%.", "Cell 2: Its response to a field was very uneven, or off by over 10% by the program's estimate, so it was run again without the field."]}}, "minimum_thermal_conductivity": {"method": "Cahill and Pohl's formula, for comparison, with the speeds of sound from Voigt's averages of VASP's r²SCAN+rVV10 elastic constants. For those a learned potential proposed how the ions follow a strain.", "known_error": "For 17 films, the value at 300 K was a median 0.75 of the measured one, and 0.55 to 1.5 for eight in ten. It told them apart no better than one constant does.", "longitudinal_and_transverse_speeds_km_per_s": [6.04, 3.55], "at_300_k_w_per_m_k": 0.95, "at_high_temperature_w_per_m_k": 1.1}, "thermodynamics": {"method": "Our harmonic sums over the same r²SCAN+rVV10 modes of our DFT code, at constant volume.", "known_error": "They weren't checked against measurements. They leave out anharmonicity, expansion, the glass transition and the configurational entropy.", "heat_capacity_j_per_g_k": {"100 K": 0.327, "150 K": 0.508, "200 K": 0.658, "250 K": 0.771, "300 K": 0.854, "400 K": 0.963, "500 K": 1.03, "600 K": 1.08}, "vibrational_entropy_at_300_k_j_per_k_and_mole_of_atoms": 16.5, "zero_point_energy_mev_per_atom": 106.0}, "vibrations": {"method": "Our sums over the same harmonic r²SCAN+rVV10 modes and Allen–Feldman diffusivities of our DFT code, with the cells pooled. A participation ratio is 1 where all atoms share a mode's energy equally.", "known_error": "They weren't checked against measurements. In four cells of various glasses, VASP's wavenumbers agreed within about 5 cm⁻¹ (root mean square). So small a cell describes the lowest band poorly, and overstates a localised mode's participation ratio.", "columns": ["per cent of the modes", "their mean diffusivity in mm²/s", "per cent of the conductivity at 300 K", "their mean participation ratio at Γ", "per cent of the infrared intensity at Γ, by the Born charges of cell 3"], "by_wavenumber_per_cm": {"0 to 100": [5.5, 0.917, 25.2, 0.32, 0.1], "100 to 200": [19.6, 0.438, 41.3, 0.4, 1.1], "200 to 300": [8.6, 0.335, 12.8, 0.28, 0.8], "300 to 400": [11.4, 0.233, 10.6, 0.31, 1.2], "400 to 500": [20.3, 0.108, 7.7, 0.27, 2.1], "500 to 600": [9.1, 0.04, 1.1, 0.1, 13.4], "600 to 700": [10.1, 0.054, 1.3, 0.07, 39.8], "700 to 800": [2.4, 0.021, 0.1, 0.03, 9.1], "800 to 900": [1.3, 0.005, 0.0, 0.03, 3.7], "900 to 1000": [1.1, 0.005, 0.0, 0.03, 3.2], "1000 to 1100": [0.1, 0.0, 0.0, 0.01, 0.0], "1400 to 1500": [0.1, 0.0, 0.0, 0.01, 0.0], "1500 to 1600": [0.1, 0.0, 0.0, 0.01, 0.0], "2000 to 2100": [0.7, 0.001, 0.0, 0.01, 0.8], "2100 to 2200": [8.0, 0.006, 0.0, 0.02, 22.3], "2200 to 2300": [1.6, 0.005, 0.0, 0.02, 2.4]}}, "notes_on_the_results": {"caution": ["Some or all of this glass's cells have partly unmixed, into domains about as wide as a cell. So the values can depend on the cell's size, and needn't be a uniform glass's."]}, "run_times": ["r²SCAN+rVV10 relaxation, perturbation theory and Allen–Feldman sums in our DFT code, 5 runs (131 to 132 atoms): 1,888 to 2,915 s each on 16 vCPUs (AMD EPYC).", "r²SCAN+rVV10 relaxation, perturbation theory with a field and Allen–Feldman sums in our DFT code, 2 runs (131 atoms): 2,021 to 2,094 s each on 16 vCPUs (AMD EPYC)."]}